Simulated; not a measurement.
{"property": "adsorption energy", "adsorbate": "Ru(EtCp)2", "adsorbate_name": "bis(ethylcyclopentadienyl)ruthenium", "adsorbate_formula": "C14H18Ru", "surface": "a free monolayer of WS₂", "series": ["Adsorption of compounds of Ru on a free monolayer of WS₂, changing the ligands", "Adsorption of Ru(EtCp)2 on layered materials, changing the material"], "definition": "The energy of the slab with one adsorbate, less those of the relaxed clean slab and the free adsorbate, so that a negative one means binding. It has no zero-point, thermal or spin–orbit term.", "method": "Plane-wave PAW DFT, with a dipole correction and Gaussian smearing of 0.01 eV, extrapolated to none. r²SCAN+rVV10 relaxed the slabs at a cutoff of 570 eV with a shifted 2×2 mesh. rev-vdW-DF2, RPBE-D3, HSE06-D3 and ωB97M-V are self-consistent single points on those structures, at 510 eV (570 for ωB97M-V). D3 is the dftd3 library's, with zero damping for RPBE and Becke–Johnson damping for HSE06. The free adsorbate is in a box, at Γ, relaxed from a conformer that the learned potential OrbMol chose. The DFT code's cutoffs are the middle of a smooth edge, and its single points have its search for lower electronic states. The slab's runs have no spin, and that with the adsorbate was tested for a magnetic state.", "slab": "The sheet has the bulk crystal's lattice, and one atom is held so that it can't drift. Its cell has 32 S and 16 W, and one adsorbate on one side, which is 0.72 per nm².", "search": "The learned potential PET-MAD with D3 and another learned potential proposed poses from 240 starts and 48 further moves. DFT took a few steps in 14 trials, and went on to relax 4. The search was for the whole molecule, and didn't look for its reactions, whose products may lie much lower. A further search with PET-MAD, from 80 more starts, let the molecule's ligands slip on its metal, and DFT's trials include its best whole poses. Starts were put in contact, so a barrier may lie between the gas and a structure here.", "known_errors": "Against 9 measured energies of hydrocarbons, N₂ and CO on graphite or graphene, r²SCAN+rVV10 passed our check. It missed them by 0.01 eV on average (3% of their mean), and changes between like cases by 0.02 eV (7%). The other methods' errors in the energies were 6% in rev-vdW-DF2 and 6% in RPBE-D3. None of those adsorbates had Ru, so this case counts as unchecked. In 76 adsorptions of molecules on silicon and, less often, its oxide and nitride, mostly weak ones, the mean differences from our values corrected to CCSD(T) were 8% (0.05 eV) for r²SCAN+rVV10, 10% for rev-vdW-DF2, 12% for ωB97M-V, 15% for RPBE-D3 and 17% for HSE06-D3. In 70 random cases, two searches that were at least as thorough as this one differed by over 0.05 eV in five (by up to 1.2 eV, or about 50%), and in a sixth only one of them found a minimum with the molecule whole. So a lower structure is missed in a few per cent or more. In 25 cases, 1.3 to 2 times the area moved the energy by 0.02 eV on average (1%), and 0.19 at most. In 27 cases on nine crystalline faces, a slab half as thick again moved it by 0.01 eV on average (1%) and 0.08 at most, but on rutile TiO₂(110) the thickness moved it by up to 0.3 eV (12%).", "adsorption_energy_eV": {"r²SCAN+rVV10": -0.67, "rev-vdW-DF2": -0.65, "RPBE-D3": -0.77, "HSE06-D3": -1.04, "ωB97M-V": -0.84}, "agreement": "The 5 functionals agree on the sign. They span 0.39 eV, or 58% of r²SCAN+rVV10's value.", "log10_of_the_desorption_rate_per_s": {"about": "Only an estimate, which takes the binding energy for the barrier. Its prefactor of 1e16 per second is assumed, and could be off by two or three powers of ten. Each 0.1 eV of error in the energy is about another, and r²SCAN+rVV10 mostly binds too strongly, so the true rate is probably higher, and may lie outside the range. A reaction may come first.", "150 °C": {"r²SCAN+rVV10": 8, "range_over_the_functionals": [4, 8]}, "300 °C": {"r²SCAN+rVV10": 10, "range_over_the_functionals": [7, 10]}}, "in_r²SCAN+rVV10": {"geometry": {"about": "A bond here is a distance within 0.4 Å of the sum of two covalent radii, or 0.3 Å with H.", "binding": "No atom of it is within bonding distance of the surface, and it has no ordinary hydrogen bond.", "pair_that_comes_nearest_to_a_bond_ang": {"adsorbate H to surface S": 2.69}, "height_of_its_lowest_C_over_the_outermost_S_ang": 3.15, "its_most_changed_bonds_free_and_adsorbed_ang": {"Ru–C": [[2.178, 2.189], [2.188, 2.194], [2.18, 2.175], [2.177, 2.172]]}, "largest_move_in_the_slab_but_for_H_ang": {"S": 0.02}, "shortest_distance_to_its_periodic_images_ang": 4.74}, "parts_of_the_energy_eV": {"straining_the_slab": 0.0, "straining_the_adsorbate": 0.04, "between_its_periodic_images_without_the_slab": -0.01, "joining_the_two_in_those_shapes": -0.7}, "rVV10's_term_within_the_whole_eV": -0.59, "bader_charges_e": {"net_on_the_adsorbate's_atoms": -0.01}, "dipole_of_the_free_adsorbate_debye": 0.55, "shift_of_the_vacuum_level_on_adsorption_eV": -0.14, "structure": {"about": "In Å, from the slab's nearest atom, with z along the outward normal.", "cell_ang": [[12.682, 0.0, 0.0], [-6.341, 10.983, 0.0], [0.0, 0.0, 27.0]], "adsorbate": ["Ru 1.61 1.19 4.40", "C 3.55 1.26 3.38", "C 3.63 2.02 4.58", "C 4.01 3.47 4.72", "C 3.98 4.23 3.40", "C 3.37 1.12 5.67", "C 3.14 -0.18 5.13", "C 3.24 -0.09 3.71", "H 3.69 1.65 2.38", "H 3.34 3.94 5.44", "H 5.01 3.53 5.15", "H 4.75 3.87 2.72", "H 4.15 5.30 3.56", "H 3.02 4.12 2.90", "H 3.37 1.39 6.71", "H 2.92 -1.07 5.70", "H 3.12 -0.91 3.01", "C -0.06 2.17 5.39", "C 0.07 2.71 4.07", "C 0.22 4.14 3.68", "C -1.13 4.85 3.56", "C -0.12 1.62 3.15", "C -0.37 0.43 3.89", "C -0.33 0.77 5.28", "H 0.02 2.73 6.30", "H 0.85 4.66 4.42", "H 0.75 4.20 2.73", "H -1.67 4.83 4.50", "H -1.75 4.35 2.81", "H -1.00 5.89 3.25", "H -0.09 1.71 2.08", "H -0.55 -0.55 3.48", "H -0.48 0.09 6.10"], "nearest_atoms_of_the_slab": ["S 0.00 0.00 0.00", "S -1.59 2.76 0.00", "S 4.76 2.75 0.00", "S 1.59 2.75 0.01", "S 3.17 0.01 0.00", "S 0.00 5.50 0.01", "S 3.17 5.50 0.01", "S -3.17 5.50 0.01", "S 6.34 5.50 0.00", "S 1.58 -2.74 0.00", "S 4.75 -2.74 0.01"]}}, "orbital_levels_from_the_vacuum_eV": {"about": "A thin slab's edges differ from a thick crystal's, and may be those of either face. An empty level within 1.2 eV of the vacuum is left out.", "r²SCAN+rVV10": {"clean_slab_over_the_whole_zone": {"highest_filled": -5.95, "lowest_empty": -3.98}, "free_adsorbate": {"highest_filled": -4.68}, "clean_slab_on_the_mesh": {"highest_filled": -6.01, "lowest_empty": -3.9}, "with_the_adsorbate_on_the_mesh": {"highest_filled": -4.68, "lowest_empty": -3.76, "shares_of_those_on_the_adsorbate": [1.0, 0.0]}}, "HSE06": {"clean_slab_over_the_whole_zone": {"highest_filled": -6.12, "lowest_empty": -3.79}, "free_adsorbate": {"highest_filled": -5.44}, "clean_slab_on_the_mesh": {"highest_filled": -6.19, "lowest_empty": -3.69}, "with_the_adsorbate_on_the_mesh": {"highest_filled": -5.39, "lowest_empty": -3.6, "shares_of_those_on_the_adsorbate": [1.0, 0.0]}}}, "runs_below": "They are those on the slab with its adsorbate, and any that ran out of memory. The references' had like inputs, and are left out with their warnings. The first steps were stopped after six on purpose, which the DFT code can call a failure.", "run_times": ["run in the DFT code that needed more memory, 3 runs: 72 to 1,630 s each on 8 vCPUs (AMD EPYC, Intel Xeon).", "relaxations with a learned potential, and not DFT (81 atoms): 28 s on one shared H100.", "search for poses with the learned potential PET-MAD-S 1.6.0 and D3, 2 runs (81 atoms): 1,103 to 1,184 s each on 16 vCPUs (AMD EPYC, Intel Xeon).", "r²SCAN+rVV10 first steps from several poses in the DFT code, 4 runs (81 atoms): 329 to 1,026 s each on 8 vCPUs (AMD EPYC, Intel Xeon).", "r²SCAN+rVV10 relaxation, 6 runs (81 atoms): 108 to 398 s each on 8 vCPUs (AMD EPYC, Intel Xeon).", "r²SCAN+rVV10 single point, 2 runs (81 atoms): 757 to 940 s each on 8 vCPUs (AMD EPYC, Intel Xeon).", "rev-vdW-DF2 and RPBE single points (81 atoms): 80 s on 8 vCPUs (AMD EPYC).", "HSE06 single point (81 atoms): 487 s on 16 vCPUs (AMD EPYC).", "ωB97M-V single point (81 atoms): 1,883 s on 16 vCPUs (AMD EPYC)."]}